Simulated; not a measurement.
{"formula": "MgGaF5", "space_group": "Immm", "property": "effective masses", "method": {"name": "r²SCAN without spin–orbit coupling or phonons, as the bare bands' conductivity masses, averaged over each edge's carriers at 300 K", "program": "The DFT code and BoltzTraP2 26.3.1", "known_error": "We have no test on bands as narrow as its holes', whose masses depend strongly on the functional, and whose real carriers often hop as small polarons, while in our tests the electrons' masses of 12 semiconductors were 8% off HSE06's."}, "notes": ["A carrier's mass is the harmonic mean over directions.", "The distance to the next band is the least at one k-point, among the states within 0.1 eV of the edge.", "The remaining notes are on the crystal's structure and ground state.", "The gap of a halide in r²SCAN is typically 25 to 35% too narrow, by our tests."], "values": {"electron_mass_mₑ": 0.53, "electron_masses_by_direction_mₑ": {"along a": 0.5, "along b": 0.52, "along c": 0.57}, "electron_density_of_states_mass_mₑ": 0.52, "effective_density_of_conduction_states_at_300_K_per_cm3": 9.5e+18, "conduction_bottom_at": "Γ", "distance_to_the_next_conduction_band_eV": 4.44, "hole_mass_mₑ": 3.5, "hole_masses_by_direction_mₑ": {"along c": 2.5, "along b": 3.1, "along a": 8.1}, "hole_density_of_states_mass_mₑ": 3.9, "effective_density_of_valence_states_at_300_K_per_cm3": 1.9e+20, "valence_top_at": "Γ", "distance_to_the_next_valence_band_eV": 0.28}, "structure": {"cell": {"a": 3.668, "b": 6.238, "c": 7.507}, "sites": [["Mg", "2a", 0, 0, 0], ["Ga", "2c", 0.5, 0.5, 0], ["F", "2d", 0.5, 0, 0.5], ["F", "4h", 0, 0.3044, 0.5], ["F", "4i", 0, 0, 0.251]], "relaxed_in": "r²SCAN", "starting_structure": "a calculated one from the Alexandria database"}, "ground_state": {"method": "r²SCAN", "program": "dft", "energy_above_hull_meV_per_atom": 73, "magnetic_order": "none"}, "notes_on_the_results": {"notes": ["The remaining notes are on the crystal's structure and ground state.", "Another structure of this formula, one built by analogy with a form of BaGaF₅, in space group P2_12_12_1, lies 36 meV per atom below the crystal."]}, "run_times": {"this_property": ["r²SCAN single point with band energies, 6 runs (7 atoms, 96 k-points): from 5 s (bands at 4 k-points) to 14 s (bands at 320 k-points) on 4 vCPUs (AMD EPYC), summing to 57 s.", "BoltzTraP2, band interpolation and Boltzmann transport (7 atoms, 4 bands, 437 irreducible k-points): 37 s on 4 vCPUs (AMD EPYC).", "Together these used 6.3 vCPU-minutes."]}}